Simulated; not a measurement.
{"formula": "LaHfTiIr2", "space_group": "I-4m2", "property": "orbital make-up of the electronic states", "method": {"name": "r²SCAN, with Löwdin's projections of the states", "program": "our DFT code", "known_error": "In our tests on 61 crystals, our DFT code and VASP agreed within 0.05 eV on a centre and 1 point on a share nine times in ten, but another choice of orbitals often changes a share by 10 to 60% of itself, and typically moves a centre by 0.1 eV, or by 0.3 for an early metal's d and 0.7 for a metal's p."}, "notes": ["Our DFT code projects the states on free atoms' orbitals, made orthogonal by Löwdin's method, and our own script averages over energy, so counts and shares are approximate.", "A shell's centre is the mean energy of the middle 80% of its filled states, over all its element's atoms, and its marks are the means around their 10% and 90% points. Its count includes its share of the bonds, so a formally empty shell has one too.", "Energies are from the Fermi level, and states are counted down to −12 eV, or −17 for La 5d, Hf 5d and Ti 3d. A shell may have gaps between its marks, so its centre is a mean and needn't be a level. Weight in a distant band can pull a mark far out, and the centre too.", "Densities of states are of both spins, and are converged to about 5%, except beside narrow peaks and in dips. Those at the Fermi level are averaged over about 0.1 eV, so beside a steep edge they take in its tail.", "The rest of the states lies in shells that aren't named, such as most elements' outer s, or in no orbital, as between the atoms. Most metals' empty p shells aren't projected on, so their neighbours' counts and shares take in part of that weight.", "The d shell of La is wide enough to take in part of the neighbours' states, so its weight in the filled states and at the Fermi level can be too high.", "The f shell of La is empty in the free atom, so its count is mixed in from other states, and its weight in the filled states and at the Fermi level depends much on the projection.", "These states are calculated without spin–orbit coupling, which would split Hf 5d and Ir 5d."], "structure": {"cell": {"a": 4.402, "c": 10.976}, "sites": [["La", "2a", 0, 0, 0], ["Hf", "2c", 0, 0.5, 0.25], ["Ti", "2d", 0, 0.5, 0.75], ["Ir", "4e", 0, 0, 0.379]], "relaxed_in": "r²SCAN", "starting_structure": "a calculated one from the Alexandria database"}, "values": {"filled_shells": {"La 5d": {"electrons_per_atom": 2.2, "centre_eV": -2.33, "lower_mark_eV": -4.7, "upper_mark_eV": -0.2}, "La 4f": {"electrons_per_atom": 0.2, "centre_eV": -2.04, "lower_mark_eV": -3.9, "upper_mark_eV": -0.2}, "Hf 5d": {"electrons_per_atom": 3.0, "centre_eV": -2.61, "lower_mark_eV": -4.3, "upper_mark_eV": -0.3}, "Ti 3d": {"electrons_per_atom": 2.8, "centre_eV": -2.03, "lower_mark_eV": -3.9, "upper_mark_eV": -0.2}, "Ir 5d": {"electrons_per_atom": 8.0, "centre_eV": -3.17, "lower_mark_eV": -4.1, "upper_mark_eV": -1.9}}, "states_at_the_fermi_level_per_eV_per_atom": 0.92, "mean_states_per_eV_per_atom_in_ranges_from_the_fermi_level": {"−1.5 to 0 eV": 0.65, "−0.3 to 0 eV": 0.93, "0 to 0.3 eV": 0.79, "0 to 1.5 eV": 0.88}, "shares_at_the_fermi_level_percent": {"Ti 3d": 28, "La 5d": 26, "Hf 5d": 20, "Ir 5d": 10, "La 4f": 2, "the rest": 14}, "states_at_the_fermi_level_per_eV_per_atom_of_its_element": {"La 5d": 1.2, "La 4f": 0.09, "Hf 5d": 0.9, "Ti 3d": 1.29, "Ir 5d": 0.24}}, "ground_state": {"method": "r²SCAN", "program": "our DFT code", "energy_above_hull_meV_per_atom": 20, "magnetic_order": "none"}, "notes_on_the_results": {"notes": ["Within 1.5 eV of the Fermi level the density of states, per eV and atom and averaged over about 0.1 eV, is highest (1.84) at the upper end of that range. Within 1.5 eV of the Fermi level it is lowest (0.45) at −0.70 eV."]}, "run_times": {"this_property": ["Our DFT code, r²SCAN single point with density of states (5 atoms, 9×9×9 k-mesh, 16×16×16 k-mesh for the density of states): 82 s on 4 vCPUs (AMD EPYC)."]}}